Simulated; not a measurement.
{"formula": "Cu12As4S13", "space_group": "I-43m", "property": "electric field gradients and quadrupole couplings", "method": {"name": "r²SCAN", "program": "dft", "known_error": "In our tests on 74 crystals, none a known magnet or with a U, 83 quadrupole couplings lay typically 10% from the measured ones, but small ones can be far off, and in four salts with nearly degenerate d orbitals Fe's Mössbauer splittings were mostly 1.6 to 3 times too large."}, "notes": ["The gradients are for atoms at rest. Vzz is the tensor's principal value of largest size. A coupling is the size of eQVzz/h, for the isotope's tabulated quadrupole moment Q (Stone, IAEA, INDC(NDS)-0833, 2021). A site's number counts its element's sites in the structure's order.", "The gradients are those of the magnetic state, whose order, uneven filling of the orbitals or slight distortion can give a site a gradient or an asymmetry that the structure's symmetry forbids. Where it makes a site's atoms differ, the largest is given. An NQR line leaves out the hyperfine field of that order, which would split it."], "caution": "Some of these results are doubtful; see the notes after them.", "structure": {"cell": {"a": 10.147}, "sites": [["Cu", "12d", 0.25, 0.5, 0], ["Cu", "12e", 0.2218, 0, 0], ["As", "8c", 0.2366, 0.2366, 0.2366], ["S", "2a", 0, 0, 0], ["S", "24g", 0.1199, 0.1199, 0.6399]], "relaxed_in": "r²SCAN", "starting_structure": "a calculated one from the Materials Project"}, "values": {"sites": {"Cu1": {"Vzz_1e21_V_per_m2": 0.17, "asymmetry": 0.0, "Vzz_axis": "along ⟨100⟩", "isotope": "63Cu", "quadrupole_coupling_size_MHz": 0.914, "highest_NQR_line_MHz": 0.457}, "Cu2": {"Vzz_1e21_V_per_m2": 7.41, "asymmetry": 0.28, "Vzz_axis": "along ⟨110⟩", "isotope": "63Cu", "quadrupole_coupling_size_MHz": 39.4, "highest_NQR_line_MHz": 19.9}, "As": {"Vzz_1e21_V_per_m2": -17.1, "asymmetry": 0.0, "isotope": "75As", "quadrupole_coupling_size_MHz": 129, "highest_NQR_line_MHz": 64.5}, "S1": {"Vzz_1e21_V_per_m2": 0.0}, "S2": {"Vzz_1e21_V_per_m2": 12.5, "asymmetry": 0.03, "isotope": "33S", "quadrupole_coupling_size_MHz": 21.0, "highest_NQR_line_MHz": 10.5}}}, "ground_state": {"method": "r²SCAN", "program": "dft", "energy_above_hull_meV_per_atom": 15, "magnetic_order": "ferromagnetic", "kind_of_order_is_decided_in_this_method": false}, "notes_on_the_results": {"notes": ["At Cu1, a coarser mesh of k-points changes the gradient by 5%.", "By Löwdin's projections, Cu1's d orbitals hold 9.72 electrons, and dxy + dx²−y² − (dxz + dyz)/2 − dz² is −0.02, with z along the axis of Vzz; Cu2's d orbitals hold 9.77 electrons, and dxy + dx²−y² − (dxz + dyz)/2 − dz² is −0.07, with z along the axis of Vzz. These counts move charge from anions to cations, so they compare only between sites with like neighbours, and to about 0.03 electron. A positive imbalance makes Vzz more positive, but uneven p orbitals, which aren't counted, often outweigh it.", "At As and S2, a coarser mesh of k-points may change the gradient by up to a quarter, or by 0.04 × 10²¹ V/m² where it is small.", "The remaining notes are on the crystal's structure and ground state.", "The magnetic order is undecided, since the lowest states are too close to rank with confidence. DFT often gives a metal weak moments that the real one lacks, so this one's may not be real.", "The ground state's Fermi level lies about 0.3 eV below a gap of about 1.3 eV, with 2 holes between them for every 29 atoms."]}, "run_times": {"this_property": ["r²SCAN single point with electric field gradients, 2 runs (29 atoms, spin-polarised): 53 s (5×5×5 k-mesh) and 92 s (6×6×6 k-mesh) on 16 vCPUs (AMD EPYC).", "r²SCAN single point (29 atoms, 6×6×6 k-mesh, spin-polarised): 2.1 min on 16 vCPUs (AMD EPYC).", "Together these used 73 vCPU-minutes."]}}